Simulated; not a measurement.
{"property": "adsorption energy", "adsorbate": "pyridine", "adsorbate_name": "pyridine", "adsorbate_formula": "C5H5N", "surface": "bare rutile GeO₂(110)", "series": ["Adsorption of pyridine on the bare (110) faces of rutile oxides, changing the metal"], "definition": "The energy of the slab with one adsorbate, less those of the relaxed clean slab and the free adsorbate, so that a negative one means binding. It has no zero-point, thermal or spin–orbit term.", "method": "Plane-wave PAW DFT in our DFT code, with a dipole correction and Gaussian smearing of 0.01 eV, extrapolated to none. r²SCAN+rVV10 relaxed the slabs at a cutoff of 570 eV with the Γ point. rev-vdW-DF2, RPBE-D3, HSE06-D3 and ωB97M-V are self-consistent single points on those structures, at 510 eV (570 for ωB97M-V). D3 is the dftd3 library's, with zero damping for RPBE and Becke–Johnson damping for HSE06. VASP 6.6.1 repeated the main single points at 600 eV, from two starts of the spins and with a free moment. The free adsorbate is in a box, at Γ, relaxed from a conformer that the learned potential OrbMol chose. Our DFT code's cutoffs are the middle of a smooth edge, and its single points have its search for lower electronic states. The slab's runs have no spin, and that with the adsorbate was tested for a magnetic state.", "slab": "The slab was cut from the bulk crystal, with 4 trilayers, of which the lowest 2 are held. Its back is bare and relaxed. Its cell has 96 O and 48 Ge, and one adsorbate on one side, which is 0.93 per nm².", "search": "The learned potential PET-MAD with D3 and another learned potential proposed poses from 240 starts and 64 further moves. DFT took a few steps in 8 trials, and went on to relax 1. The search was for the whole molecule, and didn't look for its reactions, whose products may lie much lower. Starts were put in contact, so a barrier may lie between the gas and a structure here.", "known_errors": "Against 25 measured energies of small molecules on bare MgO, TiO₂ and ZnO, r²SCAN+rVV10 passed our check. It missed them by 0.12 eV on average (20% of their mean), always binding too strongly, and changes between like cases by 0.08 eV (23%). The other methods' errors in the energies were 9% in rev-vdW-DF2, 17% in RPBE-D3, 24% in HSE06-D3 and 19% in ωB97M-V. In 76 adsorptions of molecules on silicon and, less often, its oxide and nitride, mostly weak ones, the mean differences from our values corrected to CCSD(T) were 8% (0.05 eV) for r²SCAN+rVV10, 10% for rev-vdW-DF2, 12% for ωB97M-V, 15% for RPBE-D3 and 17% for HSE06-D3. In 70 random cases, two searches that were at least as thorough as this one differed by over 0.05 eV in five (by up to 1.2 eV, or about 50%), and in a sixth only one of them found a minimum with the molecule whole. So a lower structure is missed in a few per cent or more. In 25 cases, 1.3 to 2 times the area moved the energy by 0.02 eV on average (1%), and 0.19 at most. In 27 cases on nine crystalline faces, a slab half as thick again moved it by 0.01 eV on average (1%) and 0.08 at most, but on rutile TiO₂(110) the thickness moved it by up to 0.3 eV (12%).", "notes": ["Binding on this face changes with the number of layers. On the bare slab, split water is bound about 0.1 eV (7%) more weakly than with five or six."], "adsorption_energy_eV": {"r²SCAN+rVV10": -1.97, "rev-vdW-DF2": -1.74, "RPBE-D3": -1.58, "HSE06-D3": -1.95, "ωB97M-V": -2.02, "r²SCAN+rVV10 in VASP": -2.01}, "agreement": "The 5 functionals agree on the sign. They span 0.44 eV, or 22% of r²SCAN+rVV10's value.", "log10_of_the_desorption_rate_per_s": {"about": "Only an estimate, which takes the binding energy for the barrier. Its prefactor of 1e16 per second is assumed, and could be off by two or three powers of ten. Each 0.1 eV of error in the energy is about another, and r²SCAN+rVV10 mostly binds too strongly, so the true rate is probably higher, and may lie outside the range. A reaction may come first.", "150 °C": {"r²SCAN+rVV10": -7, "range_over_the_functionals": [-8, -3]}, "300 °C": {"r²SCAN+rVV10": -1, "range_over_the_functionals": [-2, 2]}}, "in_r²SCAN+rVV10": {"geometry": {"about": "A bond here is a distance within 0.4 Å of the sum of two covalent radii, or 0.3 Å with H.", "binding": "Its N is bonded to 1 Ge of the surface.", "bonds_to_the_surface": {"adsorbate N (which had bonds to 2 C) to surface Ge (which had bonds to 5 O)": {"ang": [2.08], "bond_index_ICOBI": [0.49]}}, "height_of_its_lowest_N_over_the_outermost_O_ang": 0.86, "its_most_changed_bonds_free_and_adsorbed_ang": {"C–N": [[1.334, 1.345], [1.334, 1.345]]}, "angles_free_and_adsorbed_deg": {"at its bonded N": [[117.1], [118.8]]}, "largest_move_in_the_slab_but_for_H_ang": {"Ge": 0.24}, "shortest_distance_to_its_periodic_images_ang": 6.32}, "parts_of_the_energy_eV": {"straining_the_slab": 0.66, "straining_the_adsorbate": 0.04, "between_its_periodic_images_without_the_slab": 0.01, "joining_the_two_in_those_shapes": -2.68}, "rVV10's_term_within_the_whole_eV": -0.4, "bader_charges_e": {"net_on_the_adsorbate's_atoms": 0.2, "at_its_closest_bonds_before_and_after": {"adsorbate N (which had bonds to 2 C)": [-1.24, -1.36], "surface Ge (which had bonds to 5 O)": [2.53, 2.53]}}, "dipole_of_the_free_adsorbate_debye": 2.27, "shift_of_the_vacuum_level_on_adsorption_eV": -1.85, "structure": {"about": "In Å, from the slab's nearest atom, with z along the outward normal.", "cell_ang": [[10.619, 0.0, 0.0], [3.333, 10.083, 0.0], [0.0, 0.0, 33.0]], "adsorbate": ["C 0.01 0.01 4.85", "C -1.18 0.02 4.15", "C -1.15 0.02 2.76", "N 0.00 0.00 2.08", "C 1.16 -0.02 2.76", "C 1.20 -0.01 4.14", "H 0.01 0.01 5.93", "H -2.14 0.04 4.64", "H -2.07 0.06 2.20", "H 2.08 -0.06 2.20", "H 2.16 -0.03 4.64"], "nearest_atoms_of_the_slab": ["Ge 0.00 0.00 0.00", "O 1.88 -0.08 -0.02", "O -1.88 0.08 -0.02", "O 4.13 -0.83 1.22", "O -4.13 0.84 1.22", "O 1.81 -2.48 1.20", "O -1.80 2.48 1.20", "O 0.52 1.82 0.02", "O -0.52 -1.81 0.02", "Ge 2.99 -1.68 0.10", "Ge -2.99 1.68 0.10", "Ge 2.33 1.69 -0.28", "Ge -2.33 -1.69 -0.28", "O 4.17 1.59 0.06", "O -4.17 -1.59 0.06", "Ge 5.31 0.00 0.14"]}}, "orbital_levels_from_the_vacuum_eV": {"about": "A thin slab's edges differ from a thick crystal's, and may be those of either face. An empty level within 1.2 eV of the vacuum is left out.", "r²SCAN+rVV10": {"clean_slab_over_the_whole_zone": {"highest_filled": -8.26, "lowest_empty": -5.97}, "free_adsorbate": {"highest_filled": -6.22, "lowest_empty": -1.66}, "with_the_adsorbate_on_the_mesh": {"highest_filled": -6.44, "lowest_empty": -4.1, "shares_of_those_on_the_adsorbate": [0.0, 0.01]}}, "HSE06": {"clean_slab_over_the_whole_zone": {"highest_filled": -9.12, "lowest_empty": -5.63}, "free_adsorbate": {"highest_filled": -7.09, "lowest_empty": -1.31}, "with_the_adsorbate_on_the_mesh": {"highest_filled": -7.32, "lowest_empty": -3.75, "shares_of_those_on_the_adsorbate": [0.0, 0.01]}}}, "runs_below": "They are those on the slab with its adsorbate, and any that ran out of memory. The references' had like inputs, and are left out with their warnings. The first steps were stopped after six on purpose, which our DFT code can call a failure.", "run_times": ["relaxations with a learned potential, and not DFT (155 atoms): 18 s on one shared H100.", "search for poses with the learned potential PET-MAD-S 1.6.0 and D3 (155 atoms): 2,263 s on 16 vCPUs (AMD EPYC).", "r²SCAN+rVV10 first steps from several poses in our DFT code, 2 runs (155 atoms): 756 to 786 s each on 8 vCPUs (Intel Xeon).", "r²SCAN+rVV10 single point in our DFT code (155 atoms): 869 s on 8 vCPUs (Intel Xeon).", "rev-vdW-DF2 and RPBE single points in our DFT code (155 atoms): 114 s on 8 vCPUs (Intel Xeon).", "HSE06 single point in our DFT code (155 atoms): 961 s on 8 vCPUs (Intel Xeon).", "run in our DFT code that needed more memory: 825 s on 8 vCPUs (Intel Xeon).", "ωB97M-V single point in our DFT code (155 atoms): 1,617 s on 16 vCPUs (Intel Xeon)."]}